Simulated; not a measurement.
{"formula": "La2Pd5Sb3", "space_group": "Cmc2_1", "property": "Mössbauer parameters", "of": {"nucleus": "121Sb"}, "method": {"name": "r²SCAN", "program": "dft", "known_error": "In our tests its isomer shifts missed 16 measured ones by 0.5 mm/s on average, and its quadrupole couplings missed 83 measured ones of various elements, three of them Sb's, by 10% in the median."}, "notes": ["The parameters are for atoms at rest. Velocities are for the γ ray of 37.13 keV. The coupling is eQVzz, for the ground level's tabulated quadrupole moment Q of −543 mb (Stone, IAEA, INDC(NDS)-0833, 2021). A site's number counts its element's sites in the structure's order.", "The isomer shift is against InSb, from the density at the nucleus by a straight line that is fitted to the measured shifts of 16 sites. In our tests that line put InSb itself at +0.47 mm/s, and not at zero. How well it ranks similar crystals hasn't been tested.", "Spin–orbit coupling is left out, which can move the gradients at and beside Sb. In our tests it moved some heavy elements' by next to nothing, and Bi's in Bi₂Se₃ by over half."], "caution": "Some of these results are doubtful; see the notes after them.", "structure": {"cell": {"a": 4.52, "b": 24.932, "c": 7.706}, "sites": [["La", "4a", 0, -0.0036, 0.0278], ["La", "4a", 0, 0.3345, 0], ["Pd", "4a", 0, 0.1143, 0.8612], ["Pd", "4a", 0, 0.2089, 0.1201], ["Pd", "4a", 0, 0.2294, 0.7352], ["Pd", "4a", 0, 0.3684, 0.5692], ["Pd", "4a", 0, 0.4584, 0.7904], ["Sb", "4a", 0, 0.1075, 0.2583], ["Sb", "4a", 0, 0.274, 0.4199], ["Sb", "4a", 0, 0.4341, 0.2658]], "relaxed_in": "r²SCAN", "starting_structure": "a calculated one from the Alexandria database"}, "values": {"sites": {"Sb1": {"isomer_shift_mm_per_s": 1.65, "quadrupole_coupling_mm_per_s": 6.57, "Vzz_1e21_V_per_m2": -15.0, "asymmetry": 0.2, "Vzz_axis": "at 71° to its shortest bond (to Pd)"}, "Sb2": {"isomer_shift_mm_per_s": 1.82, "quadrupole_coupling_mm_per_s": -1.58, "Vzz_1e21_V_per_m2": 3.6, "asymmetry": 0.1, "Vzz_axis": "at 36° to its shortest bond (to Pd)"}, "Sb3": {"isomer_shift_mm_per_s": 1.53, "quadrupole_coupling_mm_per_s": 3.12, "Vzz_1e21_V_per_m2": -7.11, "asymmetry": 0.65, "Vzz_axis": "at 87° to its shortest bond (to Pd)"}}, "mean_isomer_shift_mm_per_s": 1.67}, "ground_state": {"method": "r²SCAN", "program": "dft", "energy_above_hull_meV_per_atom": 53, "magnetic_order": "none"}, "notes_on_the_results": {"notes": ["At Sb2, a coarser mesh of k-points changes the quadrupole coupling by 0.11 mm/s.", "By Löwdin's projections, Sb1's valence shell holds 1.51 s and 3.69 p electrons, of which the p orbital along the axis of Vzz holds 1.30 electrons, and the two across it 1.20 each on average; Sb2's valence shell holds 1.53 s and 3.50 p electrons, of which the p orbital along the axis of Vzz holds 1.15 electrons, and the two across it 1.17 each on average; Sb3's valence shell holds 1.51 s and 3.64 p electrons, of which the p orbital along the axis of Vzz holds 1.25 electrons, and the two across it 1.20 each on average. These counts move charge from anions to cations, so they compare only between sites with like neighbours, and to about 0.03 electron. In our tests an imbalance of under 0.2 electron followed the gradient poorly. In a few test crystals an s electron was worth about −19 mm/s of shift, and a p electron +1.", "The remaining notes are on the crystal's structure and ground state.", "The crystal's relaxation moved far from the starting structure."]}, "run_times": {"this_property": ["r²SCAN single point with electric field gradients, 2 runs (20 atoms): 87 s (288 k-points) and 3.1 min (450 k-points) on 16 vCPUs (Intel Xeon).", "r²SCAN single point (20 atoms, 288 k-points): 2.2 min on 16 vCPUs (Intel Xeon).", "Together these used 1.8 vCPU-hours."]}}